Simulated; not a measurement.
{"formula": "Ca2InN", "space_group": "Cmcm", "property": "vacancy", "of": {"defect": "In vacancy", "charge": 0}, "method": {"name": "r²SCAN supercell, relaxed in a fixed cell", "program": "dft", "known_error": "In 25 pure metals the vacancy's energy was 0.3 eV from the measured one on average and up to 1.1 eV off; no alloy or metallic compound was checked, and of magnetic compounds only two oxides, whose O vacancies were 0.3 and 0.9 eV too high."}, "notes": ["It is in a supercell of 48 atoms that repeats every 9.9 Å.", "Its cell was run without spin, so no moment was looked for.", "In the compound the chemical potential of In is at most its element's, and wherever it is lower, the vacancy costs less by as much."], "values": {"formation_energy_with_its_atom_put_in_its_element_eV": 1.37, "the_same_with_no_atom_moved_eV": 1.48, "element_as": "tetragonal In (space group I4/mmm)", "change_of_net_moment_muB": null}, "structure": {"cell": {"a": 3.484, "b": 20.298, "c": 4.972}, "sites": [["Ca", "4c", 0, 0.1217, 0.25], ["Ca", "4c", 0, 0.281, 0.25], ["In", "4c", 0, 0.4617, 0.25], ["N", "4c", 0, 0.6995, 0.25]], "relaxed_in": "r²SCAN", "starting_structure": "a measured one from the Crystallography Open Database"}, "ground_state": {"method": "r²SCAN", "program": "dft", "energy_above_hull_meV_per_atom": 0, "magnetic_order": "none"}, "notes_on_the_results": {"notes": ["Relaxing moves the nearest atoms: 4 In by between 0.02 Å inwards and 0.13 Å outwards; 4 Ca by 0.01 Å outwards.", "A learned potential (PET-OMat) gave DFT its first guess, and found no other low minimum by pushing the atoms around this vacancy."]}, "run_times": {"this_property": ["The learned potential PET-OMat, relaxations of a supercell with a vacancy (47 atoms, 1 defect position): 32 s on 16 vCPUs (AMD EPYC).", "r²SCAN relaxation in a fixed cell, 2 runs (16 k-points): 27 s (47 atoms, 5 steps) and 30 s (48 atoms, 4 steps) on 16 vCPUs (AMD EPYC).", "r²SCAN single point (8 atoms, 768 k-points): 4 s on one H100 GPU.", "r²SCAN single point, 2 runs: 11 s (8 atoms, 96 k-points) and 81 s (47 atoms, 16 k-points) on 4 vCPUs (Intel Xeon).", "r²SCAN single point (47 atoms, 128 k-points): 86 s on 16 vCPUs (AMD EPYC).", "Together these used 53 vCPU-minutes and 4 s of an H100.", "Its runs, timed or not, include those on the perfect crystal, but not any shared ones behind its element's energy."]}}